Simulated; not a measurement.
{"formula": "Ti3AlC2", "space_group": "P6_3/mmc", "property": "the optical frequencies, with the atoms that move in each", "method": {"name": "lattice dynamics at Γ, starting from the crystal as relaxed in vdW-DF-cx", "program": "VASP 6.6.1", "run_in": "vdW-DF-cx", "as_run": ["VASP calculated the vibrations at Γ from displacements in vdW-DF-cx, for the relaxed crystal."], "in_general": "The harmonic frequencies at the zone centre of the primitive cell are calculated in the ground state's own method and magnetic order, for a metal or an insulator. They leave out the longitudinal shift, anharmonicity and the rest of the zone, so they can't show that a crystal is stable. Against 15 or more crystals' measurements, r²SCAN's and HSE06's highest frequency was typically 2 or 3% off, more if soft. Our DFT code gives the force constants, or VASP the forces on displaced atoms, from which our own scripts take them. The scripts impose the crystal's symmetry and the acoustic sum rule, and find the modes."}, "notes": ["VASP calculated the vibrations at Γ from displacements in vdW-DF-cx, for the relaxed crystal."], "structure": {"cell": {"a": 3.058, "c": 18.534}, "sites": [["Ti", "2a", 0, 0, 0], ["Ti", "4f", "1/3", "2/3", 0.127], ["Al", "2b", 0, 0, 0.25], ["C", "4f", "1/3", "2/3", 0.5692]], "relaxed_in": "vdW-DF-cx", "starting_structure": "a calculated one from the Materials Project"}, "values": {"lowest_optical_vibration_at_Γ_in_cm⁻¹": 76, "highest_vibration_at_Γ_without_the_longitudinal_shift_in_cm⁻¹": 670}, "notes_on_the_results": {"notes": ["Optical vibrations at Γ in cm⁻¹, each with the element that has the largest share of its kinetic energy: 76 (×2, 86% Ti), 116 (87% Ti), 128 (×2, 66% Al), 167 (×2, 85% Al), 187 (×2, 92% Ti), 199 (50% Ti), 203 (×2, 60% Ti), 273 (93% Ti), 287 (×2, 100% Ti), 287 (×2, 98% Ti), 289 (77% Al), 342 (54% Al), 400 (98% Ti), 414 (88% Ti), 556 (84% C), 566 (84% C), 636 (×2, 92% C), 637 (×2, 92% C), 639 (×2, 85% C), 640 (×2, 86% C), 666 (93% C), 670 (93% C).", "Each element's frequency in cm⁻¹, if one of its atoms moved in every primitive cell, all in step, with the other atoms held, as a root mean square over sites and directions: Ti 287, Al 209 and C 597. That leaves out the forces between an atom and its own copies, the nearest 3.1 Å away, so an atom that moved alone could be far faster. The root mean square of all the frequencies at Γ, with the three acoustic ones as zero, is 409 cm⁻¹."]}, "run_times": {"this_calculation": ["VASP, vdW-DF-cx forces in one displaced cell for Γ phonons, 7 runs (12 atoms, 768 k-points): 4.3 to 10 min each on 16 vCPUs, summing to 50 min."]}}